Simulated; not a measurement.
{"material": "amorphous SiO₂/largely crystalline HfO₂ with an oxide layer of 50% Ga and 50% Sr", "family": "dipole layers between amorphous silica and largely crystalline hafnia", "design": {"dopant": "Sr", "codopant": "Ga", "share": 50}, "added_cations_1e14_per_cm2": {"Ga": 3.63, "Sr": 3.63}, "method": "Learned potentials made this structure. NEP89 quenched the two films, and PET-MAD relaxed them, and then, with every mass set to 25 u, melted the middle of the stack at 5000 K, held it at 3200 K for 4.5 ps, cooled it to 1400 K in 9 ps and then to 100 K, and relaxed it. r²SCAN at 500 eV (PAW, Γ point, dipole correction) then relaxed it for up to 12 steps, towards 0.12 eV/Å. Atoms tagged 0 stayed where the potentials put them, and those tagged 2 moved as one body. The undoped stacks' and crystalline oxides' values were calculated beforehand in the DFT code, with the same PAW files. A threshold shift is the vacuum step of a blank, which is the same stack with a layer of HfO₂, less this stack's.", "check_against_measurements": "This method missed its check: for six elements, differences between mean shifts were 0.32 V off, where 0.25 was allowed and predicting no change gives 0.44. That supports a large change's direction, and not its size. The other quantities are unchecked. No measured shift was compared for Ga. Measured with Sr alone, in other stacks: the most negative of five caps of unknown dose (Kirsch et al., Applied Physics Letters, 2008), whose shifts were 0.25 to 0.6 V in size (Sivasubramani et al., VLSI Symposium 2007).", "limits": "There is no silicon channel, gate metal or fixed charge, and the layer was put at the interface by hand. The potentials have no explicit long-range electrostatics. PET-MAD's energies favour large dipoles more than r²SCAN's do, so it probably exaggerates differences between layers. The slab's free faces can set its gap. The melt's height is fixed by an assumed volume for each oxide, which the added thickness mostly repeats.", "note": "This is one small glass. Its step scatters from glass to glass by 0.6 to 1.2 V, depending on the layer, so only the mean of many is a prediction. A state's shares are as the DFT code divides it among the atoms, and another division would give other shares.", "zero_of_the_shifts": "The blank only adds HfO₂ to HfO₂, which should shift nothing, yet its vacuum step lies 0.26 ± 0.05 V from that of the stack with no layer, for an unknown cause. So the zero of these shifts is unsure by about that much, and those from the blank were mostly more negative than the measured ones.", "threshold_shift_of_all_cells_V": {"mean": -0.615, "standard_error": 0.08, "cells": 128, "mean_from_the_stack_with_no_layer": -0.35}, "r2SCAN": {"vacuum_step_hafnia_less_silica_eV": -0.176, "slab_gap_eV": 4.135, "highest_filled_state_shares": {"Si": 0.0, "O": 0.95, "Hf": 0.04, "Ga": 0.0, "Sr": 0.0}, "lowest_empty_state_shares": {"Si": 0.15, "O": 0.69, "Hf": 0.06, "Ga": 0.04, "Sr": 0.07}, "threshold_shift_V": -1.518, "largest_force_left_eV_per_angstrom": 0.118, "dopants": {"Ga": {"effective_coordination_number": 4.59, "oxygen_bond_angstrom": 1.898, "share_of_its_oxygens_on_Si": 0.25, "share_of_its_oxygens_on_Hf": 0.75}, "Sr": {"effective_coordination_number": 5.64, "oxygen_bond_angstrom": 2.543, "share_of_its_oxygens_on_Si": 0.5, "share_of_its_oxygens_on_Hf": 0.5}}, "Si_O_Si_bridges": 43, "oxygens_on_one_Si": 10, "O_O_bonds": 0}, "structure_from_the_learned_potentials": {"cell_angstrom": [10.5, 10.5, 29.0], "elements": "Si O O O O O Si O O O O O Si Si O Si O O O Si O O O Si O Si Si Si O O Si Si O Si Si Si O O O Si Si O Si O O Si O O O O O Si O Si O O O O Si O Si O Si O O O O O O O O O O O O O O O Hf Hf O O O O O Hf Hf Hf Hf O O O O O O O Hf O Hf Hf O Hf O Hf Hf O O O O O Hf O O O O O O Hf O O O Hf O O Hf Hf O Hf O O Hf O Hf Hf O Hf O O O O O O Hf Hf O Ga Ga Sr O Ga Ga Sr O Sr O O O O Sr O O O", "tags": "110111110011111110000100100001110110001000001000001010101010001011100111111222121221212111212211212222212221112112122112121111122212212211122211111111111111111111", "positions_angstrom": [[0.579, 0.939, 11.674], [8.109, 5.129, 16.01], [5.498, 1.942, 7.835], [5.731, 6.489, 10.72], [2.4, 5.582, 16.142], [3.716, 8.0, 9.834], [2.59, 6.914, 9.457], [2.219, 1.15, 11.91], [8.62, 5.064, 6.736], [3.021, 6.167, 8.042], [0.346, 9.834, 11.729], [8.528, 2.874, 15.086], [5.174, 8.017, 10.549], [9.28, 4.331, 15.174], [1.93, 5.302, 13.424], [9.585, 6.167, 12.554], [6.736, 4.109, 11.047], [2.45, 4.68, 5.833], [6.457, 4.384, 8.064], [3.416, 8.642, 6.297], [3.221, 0.674, 7.475], [8.04, 5.769, 9.388], [1.993, 8.897, 7.092], [6.089, 3.212, 7.013], [3.408, 1.58, 16.71], [8.752, 9.887, 7.358], [2.376, 6.126, 6.527], [6.188, 8.374, 7.847], [5.011, 3.895, 6.01], [3.727, 1.72, 9.939], [1.735, 5.065, 11.834], [3.209, 2.334, 11.347], [9.232, 0.253, 6.058], [7.11, 5.674, 10.74], [1.895, 4.643, 14.968], [0.744, 7.982, 7.619], [3.233, 3.182, 7.828], [9.786, 8.64, 7.53], [1.128, 7.578, 9.156], [7.53, 5.58, 7.852], [8.826, 3.444, 6.637], [0.48, 1.343, 7.676], [0.002, 1.269, 6.116], [3.533, 9.895, 5.266], [2.505, 6.049, 10.822], [3.462, 3.5, 6.229], [7.404, 2.807, 6.165], [4.726, 8.61, 7.23], [8.807, 0.345, 8.677], [3.287, 2.171, 5.322], [0.119, 5.311, 11.567], [3.953, 1.818, 8.377], [10.344, 1.711, 12.857], [2.821, 0.724, 5.869], [4.547, 2.721, 12.138], [9.991, 2.781, 5.709], [7.143, 1.917, 12.398], [9.069, 2.975, 8.179], [6.124, 3.149, 12.333], [6.768, 6.92, 7.429], [9.789, 1.638, 8.736], [0.836, 6.633, 6.689], [0.517, 8.981, 13.169], [7.237, 9.408, 7.184], [5.099, 8.744, 11.969], [10.44, 1.671, 10.256], [2.179, 3.594, 11.317], [3.229, 7.18, 5.616], [1.272, 0.677, 5.355], [8.161, 6.308, 11.808], [5.83, 2.234, 15.783], [6.174, 8.671, 9.441], [0.971, 5.467, 19.73], [8.962, 5.405, 20.086], [8.996, 1.898, 20.037], [10.088, 5.386, 23.685], [2.031, 5.392, 23.724], [7.599, 3.644, 21.916], [2.453, 2.01, 18.503], [0.883, 0.136, 23.305], [10.427, 9.858, 14.352], [10.125, 3.636, 21.727], [2.032, 8.885, 23.724], [8.926, 8.883, 20.061], [4.832, 5.398, 23.666], [10.339, 0.194, 19.614], [3.463, 8.89, 22.189], [10.374, 3.671, 19.612], [2.395, 5.508, 18.227], [6.315, 8.909, 19.505], [4.834, 1.897, 23.667], [0.965, 9.005, 19.999], [10.125, 7.138, 21.728], [4.874, 7.142, 21.707], [1.012, 1.921, 19.943], [6.565, 7.035, 17.66], [8.716, 5.394, 22.212], [0.367, 4.168, 15.383], [8.715, 1.894, 22.211], [0.883, 7.138, 23.306], [7.601, 7.146, 21.916], [6.124, 0.146, 23.299], [4.832, 8.895, 23.663], [4.077, 8.71, 13.692], [0.884, 3.637, 23.306], [2.345, 0.138, 21.906], [4.873, 3.641, 21.711], [4.058, 6.764, 17.901], [3.69, 8.774, 20.072], [3.727, 5.411, 20.022], [6.125, 3.645, 23.299], [9.27, 3.934, 17.997], [9.097, 7.192, 18.069], [7.272, 5.395, 23.729], [6.616, 3.751, 18.283], [2.347, 3.641, 21.909], [10.088, 8.894, 23.683], [7.891, 8.834, 18.131], [4.046, 9.768, 17.86], [2.034, 1.887, 23.724], [9.197, 10.357, 17.971], [6.125, 7.145, 23.296], [6.31, 5.581, 19.863], [6.955, 9.854, 16.458], [5.156, 7.158, 19.537], [7.878, 5.372, 18.327], [1.534, 7.403, 18.188], [3.464, 1.89, 22.192], [7.275, 1.897, 23.734], [7.597, 0.147, 21.917], [5.148, 3.876, 19.583], [7.272, 8.897, 23.73], [3.463, 5.393, 22.191], [4.977, 10.426, 19.614], [2.344, 7.141, 21.904], [8.715, 8.896, 22.21], [4.823, 7.513, 14.953], [3.902, 1.86, 19.982], [1.376, 3.62, 18.083], [4.872, 0.144, 21.71], [10.092, 1.887, 23.68], [10.123, 0.134, 21.725], [10.44, 7.265, 19.626], [5.18, 0.328, 16.493], [5.922, 1.026, 18.347], [6.722, 3.87, 15.273], [4.195, 3.266, 16.202], [8.011, 1.927, 17.649], [9.266, 5.065, 13.687], [2.34, 9.03, 18.63], [5.175, 6.575, 16.437], [8.31, 0.599, 14.169], [6.288, 4.175, 13.539], [9.042, 3.258, 11.688], [1.514, 0.199, 18.15], [2.111, 8.723, 13.405], [5.272, 4.804, 15.976], [10.213, 7.561, 12.971], [1.911, 0.954, 14.848], [2.825, 3.317, 14.875], [3.847, 3.773, 18.04], [4.269, 10.364, 14.672]]}, "structure_after_r2SCAN": {"cell_angstrom": [10.5, 10.5, 29.0], "elements": "Si O O O O O Si O O O O O Si Si O Si O O O Si O O O Si O Si Si Si O O Si Si O Si Si Si O O O Si Si O Si O O Si O O O O O Si O Si O O O O Si O Si O Si O O O O O O O O O O O O O O O Hf Hf O O O O O Hf Hf Hf Hf O O O O O O O Hf O Hf Hf O Hf O Hf Hf O O O O O Hf O O O O O O Hf O O O Hf O O Hf Hf O Hf O O Hf O Hf Hf O Hf O O O O O O Hf Hf O Ga Ga Sr O Ga Ga Sr O Sr O O O O Sr O O O", "tags": "110111110011111110000100100001110110001000001000001010101010001011100111111222121221212111212211212222212221112112122112121111122212212211122211111111111111111111", "positions_angstrom": [[0.555, 0.952, 11.66], [8.065, 5.221, 15.854], [5.498, 1.942, 7.835], [5.684, 6.468, 10.664], [2.335, 5.702, 15.976], [3.699, 8.016, 9.816], [2.585, 6.922, 9.446], [2.194, 1.141, 11.871], [8.62, 5.064, 6.736], [3.021, 6.167, 8.042], [0.288, 9.858, 11.674], [8.502, 2.927, 14.972], [5.161, 8.012, 10.526], [9.265, 4.369, 15.115], [1.813, 5.343, 13.318], [9.541, 6.173, 12.458], [6.676, 4.048, 10.906], [2.45, 4.68, 5.833], [6.457, 4.384, 8.064], [3.416, 8.642, 6.297], [3.221, 0.674, 7.475], [8.032, 5.77, 9.378], [1.993, 8.897, 7.092], [6.089, 3.212, 7.013], [3.402, 1.728, 16.588], [8.752, 9.887, 7.358], [2.376, 6.126, 6.527], [6.188, 8.374, 7.847], [5.011, 3.895, 6.01], [3.716, 1.721, 9.931], [1.656, 5.061, 11.742], [3.164, 2.341, 11.329], [9.232, 0.253, 6.058], [7.053, 5.628, 10.696], [1.837, 4.701, 14.853], [0.744, 7.982, 7.619], [3.233, 3.182, 7.828], [9.786, 8.64, 7.53], [1.124, 7.585, 9.15], [7.53, 5.58, 7.852], [8.826, 3.444, 6.637], [0.48, 1.343, 7.676], [0.002, 1.269, 6.116], [3.533, 9.895, 5.266], [2.496, 6.027, 10.777], [3.462, 3.5, 6.229], [7.404, 2.807, 6.165], [4.726, 8.61, 7.23], [8.807, 0.345, 8.677], [3.287, 2.171, 5.322], [0.052, 5.323, 11.434], [3.953, 1.818, 8.377], [10.354, 1.713, 12.869], [2.821, 0.724, 5.869], [4.489, 2.767, 12.118], [9.991, 2.781, 5.709], [7.06, 1.867, 12.324], [9.069, 2.975, 8.179], [6.084, 3.132, 12.232], [6.768, 6.92, 7.429], [9.789, 1.638, 8.736], [0.836, 6.633, 6.689], [0.454, 8.976, 13.094], [7.237, 9.408, 7.184], [5.091, 8.77, 11.921], [10.406, 1.698, 10.26], [2.106, 3.578, 11.26], [3.229, 7.18, 5.616], [1.272, 0.677, 5.355], [8.074, 6.244, 11.793], [5.784, 2.359, 15.597], [6.172, 8.67, 9.433], [0.938, 5.646, 19.547], [8.934, 5.566, 19.888], [8.957, 2.062, 19.829], [10.06, 5.562, 23.492], [2.003, 5.568, 23.531], [7.571, 3.82, 21.723], [2.423, 2.181, 18.351], [0.855, 0.312, 23.112], [10.364, 9.829, 14.295], [10.097, 3.812, 21.534], [2.004, 9.061, 23.531], [8.896, 9.063, 19.846], [4.804, 5.574, 23.473], [10.296, 0.362, 19.414], [3.435, 9.066, 21.996], [10.344, 3.84, 19.424], [2.364, 5.679, 18.055], [6.284, 9.059, 19.297], [4.806, 2.073, 23.474], [0.943, 9.193, 19.796], [10.097, 7.314, 21.535], [4.846, 7.318, 21.514], [0.981, 2.07, 19.768], [6.554, 7.181, 17.453], [8.688, 5.57, 22.019], [0.349, 4.16, 15.317], [8.687, 2.07, 22.018], [0.855, 7.314, 23.113], [7.573, 7.322, 21.723], [6.096, 0.322, 23.106], [4.805, 9.071, 23.47], [3.981, 8.815, 13.586], [0.856, 3.813, 23.113], [2.317, 0.314, 21.713], [4.845, 3.817, 21.518], [4.035, 6.909, 17.71], [3.658, 8.942, 19.875], [3.697, 5.589, 19.832], [6.097, 3.821, 23.106], [9.247, 4.089, 17.794], [9.073, 7.35, 17.88], [7.245, 5.571, 23.536], [6.574, 3.904, 18.106], [2.319, 3.817, 21.716], [10.06, 9.07, 23.49], [7.868, 8.98, 17.934], [4.001, 9.91, 17.669], [2.006, 2.063, 23.531], [9.166, 10.508, 17.745], [6.097, 7.321, 23.103], [6.279, 5.752, 19.669], [6.914, 10.0, 16.215], [5.121, 7.323, 19.361], [7.84, 5.53, 18.152], [1.511, 7.576, 17.999], [3.436, 2.066, 21.999], [7.247, 2.073, 23.541], [7.569, 0.323, 21.724], [5.109, 4.049, 19.405], [7.244, 9.073, 23.537], [3.435, 5.569, 21.998], [4.95, 10.577, 19.431], [2.316, 7.317, 21.712], [8.687, 9.072, 22.017], [4.817, 7.663, 14.811], [3.894, 2.033, 19.79], [1.354, 3.787, 17.932], [4.844, 0.32, 21.518], [10.064, 2.063, 23.487], [10.095, 0.31, 21.532], [10.417, 7.438, 19.435], [5.125, 0.467, 16.305], [5.897, 1.141, 18.144], [6.691, 3.977, 15.119], [4.166, 3.402, 16.034], [7.965, 2.08, 17.496], [9.319, 5.088, 13.62], [2.303, 9.212, 18.424], [5.161, 6.69, 16.267], [8.229, 0.547, 14.145], [6.385, 4.223, 13.354], [8.983, 3.258, 11.811], [1.46, 0.382, 17.91], [2.034, 8.658, 13.287], [5.226, 4.939, 15.743], [10.115, 7.596, 12.833], [1.726, 1.03, 14.922], [2.788, 3.399, 14.731], [3.818, 3.949, 17.852], [4.099, 10.483, 14.544]]}, "run_times": ["melt and quench of 2 cells with the learned potential PET-MAD, 64 runs (162 atoms): 2,303 to 5,479 s each on 4 vCPUs (AMD EPYC, Intel Xeon).", "r²SCAN relaxation, 128 runs (162 atoms): 106 to 926 s each on 16 vCPUs (AMD EPYC, Intel Xeon).", "HSE06 single point, 4 runs (162 atoms): 407 to 569 s each on 16 vCPUs (AMD EPYC)."]}